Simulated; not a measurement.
{"formula": "BaAuScTe2Se", "space_group": "Cmcm", "property": "band gap", "method": {"name": "HSE06, without phonons or spin–orbit coupling, but for the values that name the coupling", "program": "dft", "known_error": "In our tests on 150 semiconductors to which it gave 1 to 4 eV, HSE06 missed the measured gap by 0.3 eV on average, and was up to about 1 eV too narrow in ionic ones."}, "notes": ["The change that spin–orbit coupling makes to the gap is from HSE06 made self-consistent with it.", "In our tests on 16 gaps under 4 eV, HSE06 with the coupling was 0.2 eV narrower than measured on average, and it can be 1 eV narrower in an ionic crystal.", "Coordinates of k are in the reciprocal axes of the conventional cell."], "structure": {"cell": {"a": 4.304, "b": 14.514, "c": 10.797}, "sites": [["Ba", "4c", 0, 0.2558, 0.25], ["Au", "4c", 0, 0.5339, 0.25], ["Sc", "4a", 0, 0, 0], ["Te", "8f", 0, 0.3625, 0.5425], ["Se", "4c", 0, 0.9284, 0.25]], "relaxed_in": "r²SCAN+rVV10", "starting_structure": "a calculated one from the Open Quantum Materials Database"}, "values": {"band_gap_eV": 1.04, "gap_type": "indirect", "valence_top_at": "Γ", "conduction_bottom_at": "zone-boundary point k = (0, 1, 0)", "least_direct_gap_eV": 1.3, "least_direct_gap_at": "Γ", "band_gap_with_spin_orbit_eV": 0.9, "least_direct_gap_with_spin_orbit_eV": 1.16}, "ground_state": {"method": "r²SCAN+rVV10", "program": "dft", "energy_above_hull_meV_per_atom": 84, "band_gap_eV": 0.6, "band_gap_with_spin_orbit_eV": 0.49, "magnetic_order": "none"}, "run_times": {"this_property": ["HSE06 single point with band energies (12 atoms, 81 k-points, bands at 3 k-points): 44 s on 16 vCPUs (AMD EPYC).", "HSE06 single point (12 atoms, 12 k-points): 13 s on 16 vCPUs (AMD EPYC).", "HSE06+SOC single point (12 atoms, 12 k-points): 72 s on 16 vCPUs (AMD EPYC).", "Together these used 34 vCPU-minutes."]}}